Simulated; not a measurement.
{"formula": "SrLa14Mg", "space_group": "P4/mmm", "property": "relaxed structure and formation energy", "method": {"name": "r²SCAN", "program": "dft", "known_error": "On alloys and other crystals with few anions or none in our tests, it missed measured formation enthalpies by 0.05 eV per atom and volumes by 1.5% on average. Its competing phases and elements may have used any of our builds. Put on one zero, their energies agreed within 0.13 meV per atom in nine of ten, but about one magnetic run in fifty ended in another state."}, "notes": ["The hull is built from a list of measured and predicted phases of these elements, in the same method. Most of those were relaxed by a learned potential and then loosely by DFT, which in a few left the potential's cell as it was.", "The states at the Fermi level are averaged over about 0.1 eV.", "A label such as La1 counts that element's sites, in the structure's order.", "The formation energy is relative to fcc Sr (ferromagnetic in r²SCAN, unlike the real metal; the moments lower that metal by about 8 meV per Sr atom), double hcp La and hcp Mg.", "Our list of phases has no other structure of this formula, so none was compared."], "caution": "Some of these results are doubtful; see the notes after them.", "structure": {"cell": {"a": 7.515, "c": 10.444}, "sites": [["Sr", "1a", 0, 0, 0], ["La", "1b", 0, 0, 0.5], ["La", "1d", 0.5, 0.5, 0.5], ["La", "2e", 0, 0.5, 0.5], ["La", "2f", 0, 0.5, 0], ["La", "8r", 0.2633, 0.2633, 0.2528], ["Mg", "1c", 0.5, 0.5, 0]], "relaxed_in": "r²SCAN", "before_relaxation": {"source": "a calculated one from the Alexandria database", "space_group": "P4/mmm", "cell": {"a": 7.454, "c": 10.524}, "sites": [["Sr", "1a", 0, 0, 0], ["La", "1b", 0, 0, 0.5], ["La", "1d", 0.5, 0.5, 0.5], ["La", "2e", 0, 0.5, 0.5], ["La", "2f", 0, 0.5, 0], ["La", "8r", 0.2592, 0.2592, 0.2525], ["Mg", "1c", 0.5, 0.5, 0]]}}, "values": {"formation_energy_eV_per_atom": 0.038, "energy_above_hull_meV_per_atom": 58, "cohesive_energy_eV_per_atom": 3.62, "band_gap_eV": 0.0, "states_at_fermi_level_per_eV_per_atom": 1.34, "unenhanced_sommerfeld_coefficient_mJ_per_K2_per_mol_of_atoms": 3.16, "density_g_per_cm3": 5.79, "volume_Å3_per_atom": 36.87, "magnetic_order": "ferromagnetic", "kind_of_order_is_decided_in_this_method": false, "net_moment_μB_per_formula_unit": 0.55, "dimensions_of_bonding": 3, "is_polar": false, "nearest_neighbours_Å": {"La–La": 3.56, "La–Mg": 3.65, "Sr–La": 3.76}, "neighbours": {"Sr": "12 La (4 at 3.76 and 8 at 3.85 Å) [cuboctahedron]", "La1": "12 La (4 at 3.76 and 8 at 3.81 Å) [cuboctahedron]", "La2": "12 La (8 at 3.60 and 4 at 3.76 Å) [cuboctahedron]", "La3": "12 La (8 at 3.71 and 4 at 3.76 Å) [cuboctahedron]", "La4": "8 La at 3.75 Å, 2 Sr at 3.76 Å and 2 Mg at 3.76 Å [cuboctahedron]", "La5": "10 La at 3.56 to 3.96 Å, 1 Mg at 3.65 Å and 1 Sr at 3.85 Å [cuboctahedron]", "Mg": "12 La (8 at 3.65 and 4 at 3.76 Å) [cuboctahedron]"}, "energy_above_that_mixture_meV_per_atom": 58}, "notes_on_the_results": {"notes": ["DFT reaches this structure both by itself and after a learned potential has taken the relaxation's first steps. No distortion of lower symmetry was looked for, except any that an order of spins or orbitals brings, so the crystal may be unstable against one.", "The magnetic order is undecided, since the lowest states are too close to rank with confidence. DFT often gives a metal weak moments that the real one lacks, so this one's may not be real."]}, "run_times": {"relaxation_and_ground_state": ["The learned potential PET-MAD, first guess at the structure, which DFT may not use (16 atoms): 17 s on 4 vCPUs (AMD EPYC).", "r²SCAN single point, 5 runs (16 atoms): from 27 s (64 k-points, light settings) to 2.7 min (64 k-points, spin-polarised, light settings) on 4 vCPUs (Intel Xeon), summing to 7.9 min.", "r²SCAN single point, 5 runs (spin-polarised, light settings): from 51 s (32 atoms, 32 k-points) to 2.4 min (16 atoms, 64 k-points) on 16 vCPUs (Intel Xeon), summing to 6.7 min.", "r²SCAN relaxation, 6 runs (16 atoms): from 21 s (64 k-points, 2 steps) to 3.6 min (392 k-points, spin-polarised, 3 steps) on 16 vCPUs (Intel Xeon), summing to 6.9 min.", "r²SCAN single point with band energies (16 atoms, 392 k-points, bands at 66 k-points, spin-polarised): 5.0 min on 16 vCPUs (Intel Xeon).", "Together these used 5.5 vCPU-hours."]}}